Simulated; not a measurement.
{"formula": "C3H10Cl2N2Pd", "space_group": "Pbcm", "property": "orbital make-up of the electronic states", "method": {"name": "r²SCAN+rVV10, with Löwdin's projections of the states", "program": "our DFT code", "known_error": "In our tests on 61 crystals, our DFT code and VASP agreed within 0.05 eV on a centre and 1 point on a share nine times in ten, but another choice of orbitals often changes a share by 10 to 60% of itself, and typically moves a centre by 0.1 eV, or by 0.3 for an early metal's d and 0.7 for a metal's p."}, "notes": ["Our DFT code projects the states on free atoms' orbitals, made orthogonal by Löwdin's method, and our own script averages over energy, so counts and shares are approximate.", "A shell's centre is the mean energy of the middle 80% of its filled states, over all its element's atoms, and its marks are the means around their 10% and 90% points. Its count includes its share of the bonds, so a formally empty shell has one too.", "What a shell has below the lowest energy that is counted, as in the 2s bands of N, O and F, is left out, so its count can be short.", "Energies are from the valence-band top, and states are counted down to −12 eV. A shell may have gaps between its marks, so its centre is a mean and needn't be a level. Weight in a distant band can pull a mark far out, and the centre too.", "The shares of the highest filled and the lowest empty state are means over any states that are degenerate with them. Those within 0.3 eV can differ, since a flatter band nearby can outweigh that state.", "The rest of the states lies in shells that aren't named, such as most elements' outer s, or in no orbital, as between the atoms. Most metals' empty p shells aren't projected on, so their neighbours' counts and shares take in part of that weight."], "caution": "The crystal's structure or ground state is in some doubt; see the notes after the results.", "structure": {"cell": {"a": 8.212, "b": 6.907, "c": 12.716}, "sites": [["N", "8e", 0.1749, 0.0882, 0.1321], ["H", "4d", 0.3839, 0.292, 0.25], ["H", "4d", 0.4552, 0.6225, 0.25], ["H", "8e", 0.1333, 0.0073, 0.0705], ["H", "8e", 0.1645, 0.2311, 0.1111], ["H", "8e", 0.3605, 0.6131, 0.6533], ["H", "8e", 0.4177, 0.0965, 0.0825], ["Pd", "4d", 0.007, 0.0653, 0.25], ["C", "4d", 0.4124, 0.137, 0.25], ["C", "8e", 0.3481, 0.044, 0.1504], ["Cl", "8e", 0.1876, 0.5604, 0.1154]], "relaxed_in": "r²SCAN+rVV10", "starting_structure": "a measured one from the Crystallography Open Database"}, "values": {"filled_shells": {"N 2p": {"electrons_per_atom": 3.9, "centre_eV": -6.59, "lower_mark_eV": -9.0, "upper_mark_eV": -2.7}, "H 1s": {"electrons_per_atom": 0.6, "centre_eV": -6.08, "lower_mark_eV": -9.6, "upper_mark_eV": -3.1}, "Pd 4d": {"electrons_per_atom": 8.8, "centre_eV": -2.02, "lower_mark_eV": -5.0, "upper_mark_eV": -0.8}, "C 2p": {"electrons_per_atom": 2.9, "centre_eV": -5.68, "lower_mark_eV": -8.8, "upper_mark_eV": -3.2}, "Cl 3p": {"electrons_per_atom": 5.5, "centre_eV": -2.7, "lower_mark_eV": -4.4, "upper_mark_eV": -1.2}}, "shares_within_0.3_eV_of_the_valence_band_top_percent": {"Pd 4d": 78, "N 2p": 7, "Cl 3p": 6, "H 1s": 1, "the rest": 8}, "shares_within_0.3_eV_of_the_conduction_band_bottom_percent": {"Pd 4d": 46, "N 2p": 21, "Cl 3p": 18, "H 1s": 3, "C 2p": 1, "the rest": 11}, "shares_of_the_highest_filled_state_percent": {"Pd 4d": 78, "N 2p": 8, "Cl 3p": 6, "H 1s": 1, "the rest": 8}, "shares_of_the_lowest_empty_state_percent": {"Pd 4d": 47, "N 2p": 20, "Cl 3p": 16, "H 1s": 3, "C 2p": 2, "the rest": 12}}, "ground_state": {"method": "r²SCAN+rVV10", "program": "our DFT code", "energy_above_hull_meV_per_atom": 131, "magnetic_order": "none"}, "notes_on_the_results": {"notes": ["The remaining notes are on the crystal's structure and ground state.", "Its volume ends 7% smaller than in the measured structure from which it began. The calculation leaves out thermal and zero-point expansion.", "In our tests on crystals of molecules, so narrow a gap in r²SCAN+rVV10 was typically 25 to 40% narrower than HSE06's."]}, "run_times": {"this_property": ["Our DFT code, r²SCAN+rVV10 single point with density of states (72 atoms, 36 k-points, 280-point k-mesh for the density of states): 74 s on 16 vCPUs (Intel Xeon)."]}}